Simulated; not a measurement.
{"formula": "Cu2InGaSe4", "space_group": "I-4", "property": "electronic permittivity and Born charges", "method": {"name": "HSE06 perturbation theory, with the ions held, on the structure from r²SCAN", "program": "dft", "known_error": "In our tests of HSE06 on 19 crystals without moments, the electronic permittivity was typically 2% from the measured one, and at worst 35% too low."}, "notes": ["The structure's stability wasn't tested in HSE06.", "The remaining notes are on the crystal's structure and ground state.", "r²SCAN puts Cu's and Ag's filled d levels too high, so such a compound's gap is typically 0.6 to 1.1 eV too narrow, and can close."], "caution": "Some of these results are doubtful; see the notes after them.", "structure": {"cell": {"a": 5.702, "c": 11.4}, "sites": [["Cu", "2a", 0, 0, 0], ["Cu", "2c", 0, 0.5, 0.25], ["In", "2b", 0, 0, 0.5], ["Ga", "2d", 0, 0.5, 0.75], ["Se", "8g", 0.2337, 0.2356, 0.1309]], "relaxed_in": "r²SCAN", "starting_structure": "a calculated one from the Materials Project"}, "values": {"electronic_permittivity": null, "refractive_index": null, "principal_refractive_indices": null, "birefringence": null, "reflectance_below_the_gap": null, "electronic_polarisability_Å3_per_formula_unit": null, "electronic_permittivity_tensor": null, "born_charges_e": null}, "ground_state": {"method": "r²SCAN", "program": "dft", "energy_above_hull_meV_per_atom": 4, "magnetic_order": "none"}, "notes_on_the_results": {"notes": ["The numbers that follow are only as calculated, and are too unsure to count as results. The response to a field didn't converge with the k-points of our usual mesh, and no finer one was run.", "Electronic permittivity ε∞, with the ions held: 7.68 in the plane of a and b and 7.62 along c, with a mean of 7.66. Well below the gap and above the vibrations, the mean gives a refractive index of 2.768, and the birefringence is 0.012, with the lower index for a field along c.", "Born charges in e, as means over directions: Cu1 +0.96, Cu2 +0.96, In +2.88, Ga +2.67, Se −1.87 (principal values −2.57, −1.64 and −1.39).", "Where the gap without exact exchange is narrow or closed, as it is here, HSE06's electronic permittivity can be far off."]}, "run_times": {"this_property": ["HSE06 single point (8 atoms, 4×4×4 k-mesh): 66 s on 16 vCPUs (AMD EPYC).", "HSE06 DFPT permittivity and Born charges with their ground state (8 atoms, 4×4×4 k-mesh): 8.5 min on 16 vCPUs (AMD EPYC).", "Together these used 2.6 vCPU-hours."]}}